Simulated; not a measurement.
{"formula": "ZrCl3", "space_group": "C2/m", "property": "Bader charges", "method": {"name": "r²SCAN+rVV10, with Bader's analysis of the density", "program": "our DFT code", "known_error": "In our tests on over 100 crystals, our DFT code's and VASP's mean charges of an element differed by 0.01 e in the median, and by about 0.3 e at most, in perchlorates, where our DFT code's match a calculation with all the electrons."}, "notes": ["A Bader charge is not an oxidation state: in a salt it's usually smaller, and in an alloy it also counts how the atoms share the space.", "Our own script averages the atoms' charges, and gives any maximum of the density on a bond between two like atoms of a non-metal or metalloid to those atoms."], "caution": "The crystal's structure or ground state is in some doubt; see the notes after the results.", "structure": {"cell": {"a": 6.303, "b": 10.613, "c": 6.071, "beta": 90.25}, "sites": [["Zr", "4g", 0, 0.1426, 0], ["Cl", "4i", 0.1731, 0, 0.7286], ["Cl", "8j", 0.1783, 0.3266, 0.7655]], "relaxed_in": "r²SCAN+rVV10", "starting_structure": "a calculated one from the Materials Project"}, "values": {"mean_charges_e": {"Zr": 1.99, "Cl": -0.66}, "mean_basin_volumes_Å3": {"Zr": 13.5, "Cl": 29.3}}, "ground_state": {"method": "r²SCAN+rVV10", "program": "our DFT code", "energy_above_hull_meV_per_atom": 4, "magnetic_order": "none", "kind_of_order_is_decided_in_this_method": false}, "notes_on_the_results": {"notes": ["The remaining notes are on the crystal's structure and ground state.", "The crystal's relaxation began in space group P-31m with 8 atoms in the primitive cell, and didn't keep that symmetry.", "A rougher run with a net moment of 1 μB held in the primitive cell lay 6.8 meV per atom lower, so a state with moments probably lies lower.", "At its size, the gap in r²SCAN+rVV10 is typically 20 to 40% too narrow, by our tests, and can be under half the real one."]}, "run_times": {"this_property": ["Our DFT code, r²SCAN+rVV10 single point with Bader charges (8 atoms, 180 k-points): 22 s on 4 vCPUs (Intel Xeon)."]}}